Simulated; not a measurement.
{"formula": "Zr2Pd2AlSb", "space_group": "I-42d", "property": "piezoelectric response", "method": {"name": "r²SCAN, from the Berry phases and stresses of strained cells, the Born charges and the vibrations at Γ, at 0 K", "program": "dft", "known_error": "In our tests of r²SCAN on three crystals like wurtzite, d₃₃ was 2 to 20% from the measured one, and a soft crystal's coefficients, or those whose electrons' and atoms' parts largely cancel, can be much further off."}, "notes": ["The coefficients are the independent ones of one domain, in Voigt's notation, with x along a and y in the plane of a and b. e is for a held strain, and d for a free crystal. Both change sign in the inverted crystal.", "The values leave out spin–orbit coupling.", "The remaining notes are on the crystal's structure and ground state.", "In an intermetallic compound, boride, carbide or silicide of a transition metal, the gap in r²SCAN can be too wide as well as too narrow."], "values": {"largest_longitudinal_e_C_per_m2": 0.33, "largest_longitudinal_d_pC_per_N": 2.4, "largest_shear_d_pC_per_N": 4.4, "size_of_hydrostatic_d_pC_per_N": 0.0, "largest_longitudinal_g_mV_m_per_N": 11.6, "largest_thickness_coupling_k2_percent": 0.2, "largest_shear_thickness_coupling_k2_percent": 0.6, "largest_clamped_film_e31f_C_per_m2": 0.31, "largest_harvesting_figure_GPa": 0.46, "e_C_per_m2": {"e14": -0.3, "e36": -0.26}, "d_pC_per_N": {"d14": -4.4, "d36": -3.8}, "elastic_constants_GPa": {"C11": 196, "C12": 96.4, "C13": 94.7, "C33": 192, "C44": 68.0, "C66": 67.4}}, "structure": {"cell": {"a": 6.278, "c": 12.566}, "sites": [["Zr", "8c", 0, 0, 0.2456], ["Pd", "8d", 0.2413, 0.25, 0.125], ["Al", "4a", 0, 0, 0], ["Sb", "4b", 0, 0, 0.5]], "relaxed_in": "r²SCAN", "starting_structure": "a calculated one from the Open Quantum Materials Database"}, "ground_state": {"method": "r²SCAN", "program": "dft", "energy_above_hull_meV_per_atom": 18, "magnetic_order": "none"}, "notes_on_the_results": {"notes": ["The longitudinal e is largest in size along (x, y, z) = (0.58, 0.58, 0.58), at −0.33 C/m². Of that, +0.06 comes from the electrons with the atoms held, and −0.39 from the atoms' shifts, to which the vibration at 207 cm⁻¹ (71% Zr, 14% Pd and 11% Sb, by kinetic energy) gives −0.31.", "A plate's most nearly longitudinal thickness vibration has a coupling k² of up to 0.2%, with the plate's normal along (x, y, z) = (0.58, 0.58, 0.58). Along it, the static permittivity with the cell held is 23.3, and the stiffness against stretching is 219 GPa. A shear thickness vibration's k² is up to 0.6%, with the normal along the lattice's [110]. Its motion is along (x, y, z) = (0.00, 0.00, 1.00), with an e of 0.30 C/m² in size and a stiffness at zero field of 68.0 GPa. The static permittivity along that normal is 23.2.", "In a film that its substrate holds in the plane, the transverse coefficient e₃₁,f, which is the charge on its faces for a stretch in the plane, is up to 0.31 C/m² in size, with the film's normal along (x, y, z) = (0.49, 0.71, 0.50). With that normal, e₃₁,f is +0.31 C/m² for a stretch along (x, y, z) = (−0.68, −0.05, 0.73), against +0.20 for one across that. Of the +0.31, −0.05 comes from the electrons with the atoms held, and +0.36 from the atoms' shifts, to which the vibration at 207 cm⁻¹ (71% Zr, 14% Pd and 11% Sb, by kinetic energy) gives +0.38. The harvesting figure e₃₁,f²/ε is up to 0.46 GPa, with the normal along (x, y, z) = (0.49, 0.71, 0.50), where the film's relative permittivity is 23.3.", "In size, the largest longitudinal d is 2.4 pC/N, along (x, y, z) = (0.58, 0.58, 0.58). The largest voltage coefficient g of a plate with electrodes on its faces, which is d over the free crystal's permittivity, both along its normal, is 11.6 mV m/N, along (x, y, z) = (0.58, 0.58, 0.58). The largest shear coefficient of any cut is 4.4 pC/N in size, with the field along a, and the shear in the plane normal to the field. The crystal isn't polar, so an equal pressure on all sides gives no polarisation."]}, "run_times": {"this_property": ["r²SCAN DFPT Γ-point phonons, permittivity and Born charges with their ground state (12 atoms, 147 k-points, further k-points of its own for the field's response): 2.1 min on 16 vCPUs (Intel Xeon).", "r²SCAN single point with Berry-phase polarisation (12 atoms, 8×8×8 k-mesh): 69 s on 4 vCPUs (Intel Xeon).", "r²SCAN single point with Berry-phase polarisation, 4 runs (12 atoms, 8×8×8 k-mesh): 17 to 51 s each on 16 vCPUs, summing to 2.8 min.", "Together these used 84 vCPU-minutes."]}}